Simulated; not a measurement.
{"formula": "Sc5Ga", "space_group": "Cmmm", "property": "a calculation that gave no result", "of": {"calculation": "magnetocrystalline anisotropy", "settings": {"functional": "r2SCAN", "self-consistent": false}}, "method": {"name": "magnetocrystalline anisotropy, for the crystal as relaxed in r²SCAN", "program": "dft"}, "caution": "The crystal's structure or ground state is in some doubt; see the notes after the results.", "structure": {"cell": {"a": 4.429, "b": 13.783, "c": 4.422}, "sites": [["Sc", "2a", 0, 0, 0], ["Sc", "4i", 0, 0.3354, 0], ["Sc", "4j", 0, 0.1569, 0.5], ["Ga", "2c", 0.5, 0, 0.5]], "relaxed_in": "r²SCAN", "starting_structure": "a calculated one from the Alexandria database"}, "ground_state": {"method": "r²SCAN", "program": "dft", "energy_above_hull_meV_per_atom": 78, "magnetic_order": "antiferromagnetic"}, "notes_on_the_results": {"notes": ["The anisotropy is not settled, since the spins' response to spin–orbit coupling could not be solved.", "The remaining notes are on the crystal's structure and ground state.", "DFT often gives a metal weak moments that the real one lacks, so this one's may not be real.", "In its magnetic order, a distortion shifts atoms by up to 0.03 Å, which is averaged out in the structure that is given."]}, "run_times": {"this_calculation": ["r²SCAN single point with force-theorem magnetic anisotropy, stopped by an error (12 atoms, 144 k-points, spin-polarised): 73 s on 16 vCPUs (AMD EPYC)."]}}